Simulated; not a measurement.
{"formula": "GeAsTe3", "space_group": "P-31m", "property": "vacancy", "of": {"defect": "Ge vacancy", "charge": 0}, "method": {"name": "r²SCAN+rVV10 supercell, relaxed in a fixed cell", "program": "dft", "known_error": "In 25 pure metals the vacancy's energy was 0.3 eV from the measured one on average and up to 1.1 eV off, and five vacancies other than O's in compounds with a gap were 0.2 to 1.1 eV too low; no alloy or metallic compound was checked, and of magnetic compounds only two oxides, whose O vacancies were 0.3 and 0.9 eV too high."}, "notes": ["It is in a supercell of 60 atoms that repeats every 12.2 Å.", "In the compound the chemical potential of Ge is at most its element's, and wherever it is lower, the vacancy costs less by as much.", "Only the neutral defect was calculated, though in a crystal with a gap a charged one may cost less.", "The values leave out spin–orbit coupling."], "caution": "The crystal's structure or ground state is in some doubt; see the notes after the results.", "values": {"formation_energy_with_its_atom_put_in_its_element_eV": 0.75, "the_same_with_no_atom_moved_eV": 2.38, "element_as": "Ge (space group Fd-3m)", "change_of_net_moment_muB": 0.0}, "structure": {"cell": {"a": 7.033, "c": 7.112}, "sites": [["Ge", "2e", 0, 0, 0.1668], ["As", "2c", "1/3", "2/3", 0], ["Te", "6k", 0.355, 0, 0.2624]], "relaxed_in": "r²SCAN+rVV10", "starting_structure": "a guess, made by putting other elements into another crystal's structure, and relaxing or resizing it with learned potentials"}, "ground_state": {"method": "r²SCAN+rVV10", "program": "dft", "energy_above_hull_meV_per_atom": 15, "magnetic_order": "none"}, "notes_on_the_results": {"notes": ["Relaxing moves the nearest atoms: 1 Ge by 1.18 Å inwards; 3 Te by 0.25 Å inwards. The distances that shorten by 0.4 Å or more, to under 3.6 Å, are 3 Ge–Te from 3.94 to 2.83 Å.", "The crystal's gap in r²SCAN+rVV10 is 0.42 eV, and the vacancy leaves 4.0 empty states in it, about 0.1 eV above the valence band (from −0.4 to 0.5 eV in this cell). Electrons or holes crowd the band of so small a cell, and an estimate of that, 0.11 eV, has been taken off the energy. Even so, the vacancy's energy can lie 0.5 eV from a lone one's.", "A learned potential (PET-OMat) gave DFT its first guess, and found no other low minimum by pushing the atoms around this vacancy. From the undistorted crystal, DFT reached the same energy. Two further starting structures for DFT had a new bond between two of the vacancy's anions, or one anion moved into the empty site. Those gave no clearly lower form. Also relaxed: the same site from a starting structure with an anion in the empty site, 0.34 eV higher (its largest move is Te's 1.60 Å and its shortest new contact is Ge–Te at 2.63 Å).", "The remaining notes are on the crystal's structure and ground state.", "In r²SCAN+rVV10, a gap as narrow as this crystal's is often half the real one, or less."]}, "run_times": {"this_property": ["The learned potential PET-OMat, relaxations of a supercell with a vacancy (59 atoms, 1 defect position): 23 s on 16 vCPUs (AMD EPYC).", "r²SCAN+rVV10 relaxation in a fixed cell, 5 runs (9 k-points): from 25 s (59 atoms, 5 steps) to 2.3 min (59 atoms, 10 steps) on 16 vCPUs, summing to 6.3 min.", "r²SCAN+rVV10 single point, 10 runs (59 atoms): from 25 s to 1.8 min (both of those: 9 k-points, spin-polarised) on 16 vCPUs, summing to 8.9 min.", "r²SCAN+rVV10 single point, 2 runs (10 atoms): 22 s (162 k-points) and 29 s (54 k-points) on 4 vCPUs (Intel Xeon).", "Together these used 4.2 vCPU-hours.", "Its runs, timed or not, include those on the perfect crystal, but not any shared ones behind its element's energy."]}}